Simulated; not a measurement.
{"step": "HCN* → CN* + H*", "face": "θ-CuAl₂(001)", "about": "Part of a network of reactions for the thermal atomic layer deposition of CuAl2 on itself. The slab was cut from the crystal at rev-vdW-DF2's lattice (a = 6.044, c = 4.870 Å), and is 7.1 Å thick, with its lowest 55% of atoms held and Al outermost. In rev-vdW-DF2 it had the lowest surface energy of 29 endings of 9 low-index faces that aren't polar, each in its smallest cell, at chemical potentials midway between those of the film's equilibria with its two neighbouring solids. In rev-vdW-DF2's tests of this slab with Cl, CO and an adatom, a finer k-mesh than the energies' moved an energy of adsorption by up to 0.07 eV (5.8%), a wider cell (where the site was the same) by 0.02 eV (1.8%), and more held layers by 0.10 eV (8.0%), where the percentages are of those energies' mean size. The film is taken to be this form of the crystal, though it may grow in another, or be amorphous.", "method": "Plane-wave PAW DFT in our DFT code. rev-vdW-DF2 made the structures and vibrations, from starts that learned potentials proposed, and r²SCAN+rVV10, optB88-vdW and RPBE are single points on those structures. optB88-vdW is close kin to rev-vdW-DF2, so their agreement shows little, and RPBE has no dispersion, so it binds large fragments too weakly. A star marks what is adsorbed. Each fragment is alone in its cell on a clean face, where a film that grows is crowded and rough. Energies are electronic, with no zero-point energy unless they say so. The slab is Al64Cu24, with its lowest 48 atoms held, in a cell of 1.46 nm² by 22.5 Å, with a dipole correction. Its k-mesh is 3×3 for structures and 3×3 for energies, which are extrapolated from a Gaussian smearing of 0.2 eV. Each energy had a search for lower electronic states. rev-vdW-DF2's also tested for a magnet, and the other methods have spin only where it found one. Wavenumbers are with the slab held still, so by the reduced mass the stretch of a bond to one of its atoms is too low, by up to about half where that atom is much the lighter. Reactants and products are each at their lowest found, and apart, from runs that aren't among those timed here. Free molecules and solids were relaxed in rev-vdW-DF2 too, in cells and meshes of their own, and each method has one cutoff for them and the slab. Atoms count as bonded within 1.22 times the sum of their covalent radii plus 0.1 Å, and hollows of different stacking aren't told apart.", "search": "The learned potential PET-MAD began 18 scans and 40 guesses with the bonds half made, and refined the lowest, which it also tried at 24 other places. Another learned potential climbed from 32 copies of the lowest tops. DFT tried 3 of the lowest paths, and a lower one may exist. Moves between sites and conformers are taken to be faster than the step. One calculator jumped between all these structures, which is the likely cause of any warning on its trajectory's energy.", "known_errors": ["Against 15 barriers of small molecules on Ru, Rh, Ir and NiAl, derived from measurements (three are those of functionals that match molecular beams, one of them RPBE), the mean absolute error was 0.41 eV (46% of the mean size) in rev-vdW-DF2, 0.50 (55%) in r²SCAN+rVV10, 0.35 (39%) in optB88-vdW and 0.16 (18%) in RPBE. On average rev-vdW-DF2 put the 7 from the gas 0.56 eV (77%) too low, the 5 splittings on the surface 0.29 eV (31%) too low and the 3 recombinations 0.28 eV (22%) too high. In rev-vdW-DF2, 29 differences between them of over 0.2 eV (0.87 on average) were 58% off, and 86% had the right sign. So rev-vdW-DF2 missed our pass mark (0.2 eV and 25%, with differences under 50% off and 85% right in sign). RPBE met it. Trends between faces are barely tested. No measured case had a halogen, a precursor or a large ligand, or was on Mo or a silicide.", "A random 162 steps were searched again on PET-MAD alone, about three times as hard and from another seed. In rev-vdW-DF2 its top was over 0.1 eV lower (about 14% of a typical barrier) in 24, and that much higher in 11. Only 10 of the lower ones were converged saddles that lead to the products, and those were at most 0.5 eV lower.", "As a test of the program alone, VASP made r²SCAN+rVV10 single points on the same structures for 1099 steps of smaller fragments without spin. Its barriers differed from our DFT code's by a mean 0.004 eV (0.6% of their mean size), and by at most 0.03."], "outcome": "The top is a saddle that was converged on DFT's forces, with a negative curvature along its mode. DFT relaxations from its two sides gave the structures before and after it. Those could stop at 0.05 eV/Å, so either may be a shelf and no true minimum.", "top_above_the_reactants_eV": {"rev-vdW-DF2": 0.99, "r²SCAN+rVV10": 0.78, "optB88-vdW": 1.03, "RPBE": 0.95, "range": "0.25 eV, 27% of their mean size (0.25 eV without RPBE)"}, "top_above_the_free_molecule_eV": {"rev-vdW-DF2": -0.72, "r²SCAN+rVV10": -0.94, "optB88-vdW": -0.82, "RPBE": -0.15, "range": "0.79 eV, 120% of their mean size (0.22 eV without RPBE)", "signs": "agree"}, "reaction_energy_eV": {"rev-vdW-DF2": 0.53, "r²SCAN+rVV10": 0.27, "optB88-vdW": 0.53, "RPBE": 0.41, "range": "0.26 eV, 60% of their mean size (0.26 eV without RPBE)", "signs": "agree"}, "rates": {"about": "By transition-state theory, at kT/h over the highest in free energy of the top and the two sides, with no tunnelling, diffusion or count of equivalent paths. Where two fragments meet, a constant is per site, and is to be multiplied by both coverages. The adsorbate's atoms vibrate harmonically on a rigid slab, with imaginary modes and those under 50 cm⁻¹ raised to that, which understates the entropy of what is loosely bound.", "°C": [200, 300, 400], "forward": {"rev-vdW-DF2_zero_point_change_to_the_top_eV": -0.14, "rev-vdW-DF2_prefactor_over_the_top_at_300_°C_per_s": "2.5e+13", "log10_rate_constant_per_s": {"rev-vdW-DF2": [4.3, 6.0, 7.2], "r²SCAN+rVV10": [6.5, 7.8, 8.7], "optB88-vdW": [3.9, 5.6, 6.8], "RPBE": [4.7, 6.3, 7.5], "range": [2.6, 2.2, 1.9], "range_without_RPBE": [2.6, 2.2, 1.9]}}, "backward": {"rev-vdW-DF2_zero_point_change_to_the_top_eV": -0.02, "rev-vdW-DF2_prefactor_over_the_top_at_300_°C_per_s": "2.9e+12", "log10_rate_constant_per_s": {"rev-vdW-DF2": [7.8, 8.6, 9.2], "r²SCAN+rVV10": [7.4, 8.2, 8.9], "optB88-vdW": [7.3, 8.2, 8.9], "RPBE": [7.0, 7.9, 8.6], "range": [0.8, 0.7, 0.6], "range_without_RPBE": [0.5, 0.4, 0.3]}}, "from_the_gas": {"about": "Of an ideal gas that is trapped at every collision, and then either leaves or takes this step, on 15 sites a nm².", "collisions_per_site_and_s_at_10_Pa": [16000.0, 14000.0, 13000.0], "log10_chance_per_collision": {"rev-vdW-DF2": [0.0, 0.0, 0.0], "r²SCAN+rVV10": [0.0, 0.0, 0.0], "optB88-vdW": [0.0, 0.0, 0.0], "RPBE": [-1.1, -1.5, -1.7], "range": [1.1, 1.5, 1.7], "range_without_RPBE": [0.0, 0.0, 0.0]}}}, "in_rev-vdW-DF2": {"apart": {"HCN*": "C to 2 Al; N to 2 Al", "CN*": "C to 1 Al; N to 1 Al", "H*": "H to 1 Al"}, "along_the_path": {"before": {"eV_against_the_top_on_the_structures_mesh": -0.82, "parting_C1–H2_Å": 1.11, "bonded": "C to 1 Al; N to 2 Al"}, "top": {"eV_against_the_top_on_the_structures_mesh": 0.0, "parting_C1–H2_Å": 1.58, "bonded": "C to 1 Al; H to 1 Al; N to 1 Al"}, "after": {"eV_against_the_top_on_the_structures_mesh": -0.31, "parting_C1–H2_Å": 2.71, "bonded": "C to 1 Al; H to 1 Al; N to 1 Al"}}, "at_the_top": {"bonds_to_the_slab_Å": {"C1–Al(s)": [2.03], "H2–Al(s)": [1.73], "N3–Al(s)": [1.88]}, "own_bonds_Å": {"C1–N3": 1.22}, "bader_charge_e": -1.72, "bader_charges_e": {"C1": 0.33, "H2": -0.48, "N3": -1.57}, "work_function_eV": {"clean": 4.06, "with_it": 4.15}, "largest_move_of_a_slab_atom_Å": 0.77, "wavenumbers_cm-1": "568i 150 247 338 452 457 848 1153 1786", "structure_Å": "C1 0.00 0.00 1.54; H2 -1.20 -1.03 1.56; N3 -0.36 1.16 1.57; Al(s) 1.30 -0.95 0.30; Al(s) -2.12 -1.57 0.21; Al(s) -1.49 1.97 0.30"}}, "notes": ["No barrier was sought between the gas and its adsorbed state."], "doubts": ["Some of these results are doubtful; see the notes after them."], "notes_on_the_results": {"doubts": ["HCN* moves distant atoms of the slab by up to 0.57 Å, so its energy may include a change of the face itself.", "CN* moves an atom of the slab by 0.77 Å, so it doesn't simply lie on the face as that was cut.", "The top moves an atom of the slab by 0.77 Å, so it doesn't simply lie on the face as that was cut."]}, "run_times": ["a search for a fragment's poses with the learned potential PET-MAD (91 atoms): 179 s on 16 vCPUs (AMD EPYC).", "a search for a step's saddles with the learned potential PET-MAD (91 atoms): 856 s on 16 vCPUs (AMD EPYC).", "rev-vdW-DF2 search for a saddle and its ends in our DFT code, with the learned potential PET-MAD choosing the steps, 2 runs (91 atoms): 826 to 1,141 s each on 16 vCPUs (AMD EPYC).", "rev-vdW-DF2 relaxation of a slab in our DFT code (88 atoms): 45 s on 16 vCPUs (AMD EPYC).", "rev-vdW-DF2 single point on a slab in our DFT code, with a search for lower electronic states, 3 runs (88 to 91 atoms): 23 to 272 s each on 16 vCPUs (AMD EPYC).", "r²SCAN+rVV10 single point on a slab in our DFT code, with a search for lower electronic states, 2 runs (88 to 91 atoms): 96 to 190 s each on 16 vCPUs (AMD EPYC).", "optB88-vdW single point on a slab in our DFT code, with a search for lower electronic states, 2 runs (88 to 91 atoms): 29 to 58 s each on 16 vCPUs (AMD EPYC).", "RPBE single point on a slab in our DFT code, with a search for lower electronic states, 2 runs (88 to 91 atoms): 28 to 40 s each on 16 vCPUs (AMD EPYC).", "searches for saddles and their ends with a learned potential, and not DFT (91 atoms): 22 s on one shared H100.", "rev-vdW-DF2 force constants of an adsorbate by finite differences in our DFT code (91 atoms): 458 s on 16 vCPUs (AMD EPYC)."]}